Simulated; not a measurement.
{"formula": "KTaO3", "space_group": "Pm-3m", "property": "the band gap in LAK, TASK, mTASK or HLE17, semilocal stand-ins for a hybrid", "method": {"name": "a meta-GGA made for gaps, starting from the crystal as relaxed in r²SCAN", "program": "VASP 6.6.1", "settings": {"functional": "HLE17"}, "run_in": "HLE17", "in_general": "Each meta-GGA is self-consistent on the ground state's structure and magnetic order, without spin–orbit coupling. In our tests against measured gaps, mean errors for s–p semiconductors and wide-gap insulators were: TASK +0.1 and −0.5 eV, mTASK +0.4 and +0.5, LAK −0.2 and −2.4, HLE17 −0.3 and −1.7, and r²SCAN −0.6 and −2.5. All were low for oxides with empty d shells, and TASK averaged −0.7 in oxides and fluorides. VASP gives the levels, and our own scripts find the band edges. Any check in GPAW calls Libxc through a wrapper of our own for LAK and HLE17, and makes some of its PAW files afresh.", "caveats": ["HLE17's authors scaled its exchange and correlation empirically, partly to match semiconductors' measured band gaps, and this crystal may have been among those used."]}, "structure": {"cell": {"a": 3.99}, "sites": [["K", "1a", 0, 0, 0], ["Ta", "1b", 0.5, 0.5, 0.5], ["O", "3c", 0, 0.5, 0.5]], "relaxed_in": "r²SCAN", "starting_structure": "a measured one from the Crystallography Open Database"}, "values": {"band_gap_in_HLE17_in_eV": 2.31, "excess_of_the_least_direct_gap_over_the_band_gap_in_HLE17_in_eV": 0.66}, "notes_on_the_results": {"notes": ["Band gap in HLE17, by VASP, on the structure that r²SCAN gave: 2.31 eV, indirect, from R to Γ. The least direct gap is 2.97 eV, at Γ.", "Band gap in r²SCAN itself, by our DFT code in the ground state: 2.62 eV, indirect, from R to Γ."]}, "run_times": {"this_calculation": ["VASP, HLE17 ground state and band-edge search (5 atoms, 128 k-points): 51 s on 16 vCPUs (Intel Xeon)."]}}